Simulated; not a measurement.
{"formula": "MgZnTe2", "space_group": "Pmc2_1", "property": "effective masses", "method": {"name": "r²SCAN+rVV10 without spin–orbit coupling or phonons, as the bare bands' conductivity masses, averaged over each edge's carriers at 300 K", "program": "The DFT code and BoltzTraP2 26.3.1", "known_error": "In our tests against HSE06 with spin–orbit coupling, r²SCAN's mean masses were 8% off for the electrons of 12 semiconductors and 13% off for the holes of nine, which were mostly too light."}, "notes": ["A carrier's mass is the harmonic mean over directions.", "The distance to the next band is the least at one k-point, among the states within 0.1 eV of the edge.", "Spin–orbit coupling on its heavy atoms can change the masses markedly.", "The remaining notes are on the crystal's structure and ground state.", "The gap in r²SCAN+rVV10 is typically 20 to 30% too narrow, by our tests.", "With spin–orbit coupling a gap in r²SCAN+rVV10 is usually too narrow, so it needn't be nearer the real one than the gap without."], "values": {"electron_mass_mₑ": 0.19, "electron_masses_by_direction_mₑ": {"along a": 0.14, "along c": 0.22, "along b": 0.24}, "electron_density_of_states_mass_mₑ": 0.18, "effective_density_of_conduction_states_at_300_K_per_cm3": 2e+18, "conduction_bottom_at": "Γ", "distance_to_the_next_conduction_band_eV": 0.3, "hole_mass_mₑ": 0.94, "hole_masses_by_direction_mₑ": {"along a": 0.58, "along b": 1.2, "along c": 1.5}, "hole_density_of_states_mass_mₑ": 1.2, "effective_density_of_valence_states_at_300_K_per_cm3": 3.3e+19, "valence_top_at": "Γ", "distance_to_the_next_valence_band_eV": 0.0}, "structure": {"cell": {"a": 4.402, "b": 7.691, "c": 7.265}, "sites": [["Mg", "2a", 0, 0.1698, 0], ["Zn", "2b", 0.5, 0.3372, 0.4986], ["Te", "2a", 0, 0.1757, 0.3836], ["Te", "2b", 0.5, 0.3449, 0.8629]], "relaxed_in": "r²SCAN+rVV10", "starting_structure": "a calculated one from the Alexandria database"}, "ground_state": {"method": "r²SCAN+rVV10", "program": "dft", "energy_above_hull_meV_per_atom": 21, "magnetic_order": "none"}, "run_times": {"this_property": ["r²SCAN+rVV10 single point with band energies (8 atoms, 54 k-points, bands at 52 k-points): 17 s on 4 vCPUs (AMD EPYC).", "r²SCAN+rVV10 single point with band energies, 5 runs (8 atoms, 54 k-points): from 10 s (bands at 173 k-points) to 15 s (bands at 320 k-points) on 16 vCPUs (AMD EPYC), summing to 63 s.", "BoltzTraP2, band interpolation and Boltzmann transport (8 atoms, 6 bands, 584 irreducible k-points): 21 s on 4 vCPUs (AMD EPYC).", "Together these used 19 vCPU-minutes."]}}